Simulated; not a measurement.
{"formula": "Ba2Sb", "space_group": "I4/mmm", "property": "surface energy and work function", "of": {"face": "(1 0 1)", "terminations": ["Ba, with Ba at 0.90 Å and Sb at 1.83 Å beneath it as cut", "Ba, with Sb at 0.93 Å beneath it as cut"]}, "method": {"name": "r²SCAN+rVV10 on a slab", "program": "dft", "known_error": "In our r²SCAN tests, work functions were 0.2 eV too low on average and up to 0.7 (37 faces of 16 crystals), and five elements' mean surface energies within 21% of measurement; compounds' are untested."}, "notes": ["Those differ slightly, which adds to the error of any difference between the runs, and can by itself fail a check.", "The surface stress is rough: in our test on one face of a metal, it went from 0.8 to 1.9 N/m with the mesh and the thickness.", "The cut breaks 15.7 Ba–Ba (3.67 to 4.52 Å) and 11.8 Ba–Sb (3.63 to 3.78 Å) bonds per nm², for the two new faces together.", "The slab's two sides differ, so its energy and stress are their means, and any pair of numbers is in the order of the terminations.", "The slab is bare and stoichiometric. A learned potential (PET-OMat) chose its cut and starting positions, from which r²SCAN+rVV10 relaxed it, with its middle held. A reconstruction may have been missed, and no other thickness was tried.", "The values leave out spin–orbit coupling."], "caution": "Some of these results are doubtful; see the notes after them.", "values": {"mean_surface_energy_J_per_m2": 0.53, "work_function_eV": [2.23, 2.23], "mean_tensile_surface_stress_averaged_over_directions_N_per_m": 0.7, "outer_atoms_move_out_from_slab_middle_A": [{"Ba": 0.79}, {"Ba": -0.37}]}, "structure": {"cell": {"a": 5.195, "c": 18.937}, "sites": [["Ba", "4c", 0, 0.5, 0], ["Ba", "4e", 0, 0, 0.1803], ["Sb", "4e", 0, 0, 0.3661]], "relaxed_in": "r²SCAN+rVV10", "starting_structure": "a calculated one from the Materials Project", "slab": {"atoms": 18, "thickness_A": 15.0, "surface_cell": {"a": 5.19, "b": 10.16, "gamma": 104.8}}}, "ground_state": {"method": "r²SCAN+rVV10", "program": "dft", "energy_above_hull_meV_per_atom": 22, "magnetic_order": "none", "kind_of_order_is_decided_in_this_method": false}, "notes_on_the_results": {"notes": ["Relaxing moves Ba atoms by up to 1.5 Å, so the values are of a face that has rearranged, and may no longer end as it was cut.", "Another cut of this face gives 0.52 J/m².", "The remaining notes are on the crystal's structure and ground state.", "The magnetic order is undecided, since the lowest states are too close to rank with confidence."]}, "run_times": {"this_property": ["The learned potential PET-OMat, first guess at the structure, which DFT may not use (6 atoms): 13 s on 4 vCPUs (Intel Xeon).", "The learned potential PET-OMat, screening and relaxations of candidate slabs, 3 runs (at most 112 atoms): from 15 s (1 face) to 2.1 min (12 faces) on 16 vCPUs (Intel Xeon), summing to 2.8 min.", "r²SCAN+rVV10 relaxation in a fixed cell, 3 runs (cell with vacuum): from 12 s (12 atoms, 49 k-points, 4 steps) to 2.7 min (36 atoms, 14 k-points, 10 steps) on 16 vCPUs (AMD EPYC), summing to 4.1 min.", "r²SCAN+rVV10 single point, 7 runs: from 13 s (12 atoms, 121 k-points, cell with vacuum) to 1.9 min (24 atoms, 64 k-points, cell with vacuum) on 16 vCPUs (AMD EPYC), summing to 4.8 min.", "r²SCAN+rVV10 relaxation in a fixed cell (18 atoms, 28 k-points, cell with vacuum, 6 steps): 7.7 min on 16 vCPUs (AMD EPYC).", "r²SCAN+rVV10 single point (18 atoms, 66 k-points, cell with vacuum): 2.5 min on 16 vCPUs (AMD EPYC).", "Together these used 5.9 vCPU-hours.", "These runs were for 4 cuts of its faces together."]}}